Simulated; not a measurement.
{"formula": "Y3RuGa3", "space_group": "C2/m", "property": "plasma frequency and Fermi velocity", "method": {"name": "r²SCAN", "program": "The DFT code and BoltzTraP2 26.3.1", "known_error": "In our tests on 28 metals, its plasma frequencies missed the measured ones by 13% in the median and were mostly too high, most of all in the magnets Fe and FeSn, at 1.7 and 2.6 times the measured."}, "notes": ["BoltzTraP2 interpolated the bands from 614 irreducible k-points. The sums over the Fermi surface are at 300 K, without spin–orbit coupling. The plasma frequency is Drude's, unscreened. All electrons are taken to have one mean free path λ, which isn't calculated. Correlations that make electrons heavier are left out."], "values": {"plasma_frequency_eV": 2.24, "rms_fermi_velocity_1e5_m_per_s": 2.48, "resistivity_times_mean_free_path_1e-16_ohm_m2": 27.3, "lowest_plasma_frequency_eV": 1.46, "highest_plasma_frequency_eV": 3.1, "resistivity_times_mean_free_path_along_best_axis_1e-16_ohm_m2": 15.1, "resistivity_times_mean_free_path_along_worst_axis_1e-16_ohm_m2": 56.1}, "structure": {"cell": {"a": 10.768, "b": 4.26, "c": 14.25, "beta": 110.2}, "sites": [["Y", "4i", 0.0326, 0, 0.3819], ["Y", "4i", 0.1045, 0, 0.9241], ["Y", "4i", 0.2437, 0, 0.2336], ["Ru", "4i", 0.2605, 0, 0.5941], ["Ga", "4i", 0.3612, 0, 0.4562], ["Ga", "4i", 0.3907, 0, 0.9235], ["Ga", "4i", 0.4601, 0, 0.7662]], "relaxed_in": "r²SCAN", "starting_structure": "a calculated one from the Alexandria database"}, "ground_state": {"method": "r²SCAN", "program": "dft", "energy_above_hull_meV_per_atom": 13, "magnetic_order": "none"}, "notes_on_the_results": {"notes": ["The plasma frequency is 3.10 eV along b, 1.83 at 10° from [101] and 1.46 at 7° from [10−1], with a root mean square of 2.24. On their own k-mesh, these sums have 0.68 states per eV and atom at the Fermi level.", "The resistivity times λ is 15.1 × 10⁻¹⁶ Ω m² along b, 38.5 at 13° from [101] and 56.1 at 4° from [10−1], with a harmonic mean of 27.3."]}, "run_times": {"this_property": ["r²SCAN single point with band energies, 5 runs (14 atoms, 144 k-points): from 16 s (bands at 82 k-points) to 68 s (bands at 614 k-points) on 16 vCPUs, summing to 3.4 min.", "BoltzTraP2, band interpolation and Boltzmann transport, 3 runs (14 atoms, 10 bands): from 2 s (82 irreducible k-points) to 7 s (614 irreducible k-points) on 4 vCPUs (AMD EPYC), summing to 12 s.", "Together these used 54 vCPU-minutes."]}}